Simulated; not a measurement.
{"property": "capture of carriers at a defect's level", "host": "α-Al₂O₃", "formula": "Al2O3", "space_group": "R-3c", "defect": "C on a site of O next to Zn on a site of Al", "symbol": "C_O–Zn_Al", "level": "(-2/-3)", "method": "Every value is calculated by DFT, and not measured, in our plane-wave PAW DFT code. Each is under its method's name: the screened hybrid HSE06; DD-r²SCAN, which is r²SCAN with a share of 1/ε∞ = 0.322 of unscreened exact exchange; the middle-range hybrid HISS; or plain r²SCAN, whose gap is too narrow. The cell has 190 sites, on r²SCAN's lattice, with one mean-value k-point and smooth cutoffs centred on 510 eV (HSE06 and HISS) and 540 eV (DD-r²SCAN and r²SCAN). Each charge's start came from a search of many sites, shapes and spins in r²SCAN and HSE06, on an earlier build. HSE06 relaxed those starts. To find two states that a downhill path joins, one charge's structure is then given the other charge and relaxed. Each method relaxed both states at those spins, and followed each along the line through the minima, with closed shells kept unpolarised. Lower electronic states were searched for at both minima's structures, and not at the other points. The points take a looser SCF tolerance than the default, which moved a test's energy by under 0.2 meV. Where the carrier leaves its orbital on the defect, the difference of the two curves is extended as a straight line. Levels have Kumagai and Oba's correction (Phys. Rev. B 89, 195205), and count from that method's own band edges. The ions beyond the cell are added, as a second vibration that a point charge displaces, to the relaxation energies, Huang–Rhys factors, light, barriers and cross-sections. Cross-sections follow Alkauskas, Yan and Van de Walle (Phys. Rev. B 90, 075202), on each method's anharmonic curves. All take HSE06's electron–phonon coupling with the bands within 26 meV of the edge, uncorrected for the cell's charge, and a point charge's Sommerfeld factor at HSE06's harmonic mean mass. That analysis is by our own code. There is no spin–orbit coupling, dispersion term, vibrational entropy or narrowing of the gap by vibrations.", "lab_check": {"result": "This kind missed most of the marks that were set before it was compared with measurements. Only its levels passed. The figures are HSE06's, mostly for Si, Ge and GaN, and no gate oxide or silicon nitride was checked.", "levels": "Passed in HSE06 and DD-r²SCAN, and missed in the other two. 55 of 57 were found, and missed by 0.13 eV on average (10% of the gap), and by up to 0.67. DD-r²SCAN's missed by 0.13, HISS's by 0.18 and r²SCAN's by 0.28. Differences within a host missed by 0.14 eV, which is 90% of their mean size, though those over 0.2 eV had the right sign in 93% of pairs. The only three in oxides (Ga₂O₃ and ZnO) were all about 0.4 eV too shallow (34 to 71% of their depth). HSE06's gaps of GaN and AlN are 8% too narrow, and the other hybrids' 5 to 16% too wide. Oxides' gaps may be further off.", "relaxation_energies": "Missed. 20 were too large by 0.17 eV on average (53% of the measured mean), as an offset and not a factor, and the other hybrids' were larger still. In GaN about 0.07 eV of that comes from how the measured ones are defined. Changes within a host were good to 28%, and those over 0.1 eV had the right sign in 96% of pairs. Ten phonon energies were 37% too low, largely as they leave out the ions beyond the cell.", "light": "Missed. All 16 energies were too low, by 0.45 eV on average (17%; DD-r²SCAN's missed by 12% and HISS's by 11%) and by up to 1.3 in ZnO, though changes over 0.2 eV within a host all had the right sign. Ten widths in GaN were within 11% on average, but their order was unreliable.", "cross_sections": "Missed badly. 30 of 44 got a value. The 16 that release under three times their relaxation energy were off by a median factor of 10, and by up to 10⁵. The other 14 were off by a median factor of about 6,000, and by up to 10¹⁰ or more, nearly all too low, as were all 7 at attractive centres.", "barriers": "Missed. The cross-sections' own had a value for only 11, which missed by 0.02 eV on average, or as much as their size. Of the 16 classical barriers on the curves, 8 were under 0.1 eV, and the rest were 0.12 to 2.3 eV. So a high barrier or a small cross-section here doesn't show that the real capture is slow."}, "known_error": "A random sample, of 69 levels of 25 defects, was repeated in HSE06 in a cell about twice as large, at one k-point. In gaps over 2 eV the levels moved by 0.3% of the gap on average, the relaxation energies by 1.5% of their mean and the barriers by 5% of theirs. In narrower gaps those were 1.3%, 7% and 27%, the last mostly in a few cases. Cross-sections typically moved under twofold, but at worst by over 10⁵ (in Ge). By the later, fuller set of those repeats, about one in nine distances between the minima, and one in seven Huang–Rhys factors, moved by 10% or more. Searching 26 crossings in all coordinates changed their barriers by about 20% of their mean, and lowered 5 by over 0.1 eV. In a small cell, VASP's HSE06 repeated 172 sums of the two relaxation energies to 0.3% of their mean in the wider gaps, and to 0.5% in the narrower. In one more it ended in another electronic state, and was 55% higher. A barrier that rests on an extended curve is rough. Searching 61 defects again, with three times the random moves, found a lower state at 7 of their 183 stable charges (4%).", "definitions": "Q is the mass-weighted distance along the straight line from the higher charge's minimum (x = 0) to the lower's (x = 1). A charge's relaxation energy is its energy at the other's structure above its own minimum. Its phonon energy is from the cell's curvature along Q about that minimum, and its Huang–Rhys factor counts the phonons in its relaxation. A barrier on the curves is the least classical energy at which the two states meet, with the carrier at its band's edge. Tunnelling or a crossing off the line can make a real activation energy far lower, and a repulsive centre's field adds to it. Marcus's is (released − λ)²/4λ, for the mean relaxation energy λ, where the two are within twofold. A capture is inverted if it releases more than the final charge's relaxation energy. Light's energies are vertical ones, between the level and that band's edge. They're given where they lie in the gap and both charges keep the carrier on the defect, and don't show that it glows. A width is at half height, for a Gaussian. It takes one vibration along the line for all those in the cell, and so is narrower than they would give wherever soft and stiff ones both take part. A cross-section is for direct capture by many phonons alone, into one final structure, and is the coefficient over √(3kT/m), with the density-of-states mass. It leaves out capture through excited or hydrogen-like states, other vibrations, Auger capture and light, so a real one can be far larger. The carrier is taken to be in its band, though many oxides trap holes by themselves. A host's atom between the sites, with an empty site beside it, has sometimes just swung aside by about 1 Å, with its bonds whole. A small v is a vacancy.", "notes_with_values_in_HSE06_unless_they_name_another_method": ["Some of these results are doubtful; see the notes after them."], "band_gap_eV": {"HSE06": 8.11, "DD-r²SCAN": 10.15, "HISS": 9.45, "r²SCAN": 7.15}, "level_above_valence_band_eV": {"HSE06": 5.53, "DD-r²SCAN": 6.8, "HISS": 6.32, "r²SCAN": 4.86}, "distance_between_the_minima_u½Å": {"HSE06": 8.53, "DD-r²SCAN": 8.61, "HISS": 8.51, "r²SCAN": 8.53}, "longest_move_of_an_atom_Å": {"HSE06": 1.03, "DD-r²SCAN": 1.03, "HISS": 1.02, "r²SCAN": 1.03}, "part_of_each_relaxation_energy_from_ions_beyond_the_cell_eV": 0.39, "states": [{"charge": -2, "net_spin_μB": 1, "structure_in_HSE06": "One C lies on a 4-fold site of O, with 4 Al at 1.89 to 1.97 Å. One Zn lies on a 6-fold site of Al, with 6 O at 1.93 to 2.24 Å. Those two atoms are 3.19 Å apart.", "relaxation_energy_eV": {"HSE06": 1.78, "DD-r²SCAN": 1.92, "HISS": 1.92, "r²SCAN": 1.74}, "phonon_energy_meV": {"HSE06": 22, "DD-r²SCAN": 22, "HISS": 22, "r²SCAN": 22}, "Huang_Rhys_factor": {"HSE06": 68.0, "DD-r²SCAN": 73.0, "HISS": 74.0, "r²SCAN": 66.0}}, {"charge": -3, "net_spin_μB": 0, "structure_in_HSE06": "One C lies on a 4-fold site of O, with 4 Al at 1.86 to 1.97 Å and 1 Zn at 2.13 Å. One Zn lies between the sites, with 3 O at 1.91 to 1.96 Å and 1 C at 2.13 Å. A 6-fold site of Al is empty, 3.28 Å from the C and 1.28 Å from the Zn. Those two atoms are 2.13 Å apart.", "relaxation_energy_eV": {"HSE06": 1.57, "DD-r²SCAN": 1.61, "HISS": 1.63, "r²SCAN": 1.54}, "phonon_energy_meV": {"HSE06": 24, "DD-r²SCAN": 24, "HISS": 25, "r²SCAN": 24}, "Huang_Rhys_factor": {"HSE06": 52.0, "DD-r²SCAN": 54.0, "HISS": 54.0, "r²SCAN": 51.0}}], "electron_capture": {"reaction": "C_O–Zn_Al(-2) + e⁻ → C_O–Zn_Al(-3)", "centre": "repulsive", "energy_released_eV": {"HSE06": 2.58, "DD-r²SCAN": 3.34, "HISS": 3.13, "r²SCAN": 2.29}, "barrier_on_the_curves_eV": {"HSE06": 0.45, "DD-r²SCAN": 1.34, "HISS": 0.97, "r²SCAN": 0.25}, "Marcus's_barrier_eV": {"HSE06": 0.12, "DD-r²SCAN": 0.35, "HISS": 0.26, "r²SCAN": 0.07}, "emitted_light_eV": {"HSE06": 1.01, "DD-r²SCAN": 1.73, "HISS": 1.5, "r²SCAN": 0.76}, "its_width_at_0_K_eV": {"HSE06": 0.51, "DD-r²SCAN": 0.52, "HISS": 0.52, "r²SCAN": 0.51}, "absorbed_light_that_frees_the_carrier_eV": {"HSE06": 4.36, "DD-r²SCAN": 5.27, "HISS": 5.05, "r²SCAN": 4.03}, "doubts_on_the_cross_section": "With the coupling at C_O–Zn_Al(-2) instead, HSE06 gives 1.3e-23 cm².", "direct_multiphonon_cross_section_at_300_K_cm²": {"HSE06": 2.1e-21, "DD-r²SCAN": "under 1e-24", "HISS": 5.5e-24, "r²SCAN": 2.9e-20}, "in_HSE06": {"coupling_eV_per_u½Å": 0.0092, "coupling_taken_at": "C_O–Zn_Al(-3)", "Sommerfeld_factor_at_300_K": 0.00023, "coefficient_at_300_K_cm³_per_s": 4e-14, "cross_section_cm²": {"150 K": 1.1e-22, "450 K": 1.1e-20}, "its_activation_energy_near_300_K_eV": 0.1}}, "hole_capture": {"reaction": "C_O–Zn_Al(-3) + h⁺ → C_O–Zn_Al(-2)", "centre": "attractive", "energy_released_eV": {"HSE06": 5.53, "DD-r²SCAN": 6.8, "HISS": 6.32, "r²SCAN": 4.86}, "barrier_on_the_curves_eV": {"HSE06": "over 2.5", "DD-r²SCAN": "over 2.5", "HISS": "over 2.5", "r²SCAN": "over 2.5"}, "Marcus's_barrier_eV": {"HSE06": 2.22, "DD-r²SCAN": "over 2.5", "HISS": "over 2.5", "r²SCAN": 1.58}, "emitted_light_eV": {"HSE06": 3.75, "DD-r²SCAN": 4.88, "HISS": 4.4, "r²SCAN": 3.12}, "its_width_at_0_K_eV": {"HSE06": 0.53, "DD-r²SCAN": 0.54, "HISS": 0.54, "r²SCAN": 0.53}, "absorbed_light_that_frees_the_carrier_eV": {"HSE06": 7.1, "DD-r²SCAN": 8.42, "HISS": 7.95, "r²SCAN": 6.39}, "doubts_on_the_cross_section": "In HSE06 the capture releases over three times its relaxation energy, where one vibration gives far too little, and other routes usually take over. An attractive centre often captures much faster through its hydrogen-like states.", "direct_multiphonon_cross_section_at_300_K_cm²": {"HSE06": "under 1e-24", "DD-r²SCAN": "under 1e-24", "HISS": "under 1e-24", "r²SCAN": "under 1e-24"}, "in_HSE06": {"coupling_eV_per_u½Å": 0.015, "coupling_taken_at": "C_O–Zn_Al(-2)", "Sommerfeld_factor_at_300_K": 46.0}}, "agreement_between_methods": {"the_level_lies": {"in the gap's upper half": "HSE06, DD-r²SCAN, HISS and r²SCAN"}, "the_lower_barrier_on_the_curves_is": {"the electron's": "HSE06, DD-r²SCAN, HISS and r²SCAN"}, "the_electron's_capture_is": {"inverted": "HSE06, DD-r²SCAN, HISS and r²SCAN"}, "the_hole's_capture_is": {"inverted": "HSE06, DD-r²SCAN, HISS and r²SCAN"}, "range_of_λ_among_the_hybrids_as_percent_of_its_mean": 6}, "atoms_in_HSE06": {"orbital_that_takes_the_carrier": "By Löwdin's projections at x = 0.44 and one k-point, which can make like atoms differ, it has 66% on C1 (mostly p), and 1% on the half of the atoms that is furthest from the defect.", "bonds_and_near_distances_that_change_most_Å_from_-2_to_-3": ["C1–Zn1 3.193 → 2.132", "O5–Zn1 2.232 → 3.156", "O6–Zn1 2.241 → 3.158", "O4–Zn1 2.215 → 3.022", "Al5–O7 2.014 → 2.128", "Al5–O2 1.914 → 1.814"], "columns": "atom | place at x = 0, in Å from the defect's middle | move to x = 1, in Å | moments at x = 0 and 1, in μB | Bader charges likewise", "nearest_atoms": ["C1 | 0.36 -0.72 1.38 | -0.06 0.06 -0.12 | 0.58 0.00 | -2.34 -2.87", "Zn1 | -0.36 0.72 -1.38 | 0.06 -0.13 1.01 | 0.01 0.00 | 1.37 1.23", "Al1 | -0.37 0.79 2.25 | -0.01 -0.03 0.02 | 0.05 0.00 | 2.54 2.53", "Al2 | 2.05 -0.58 0.52 | 0.00 -0.01 0.04 | 0.05 0.00 | 2.54 2.53", "O1 | 1.48 0.66 -0.80 | 0.07 0.04 -0.05 | 0.01 0.00 | -1.64 -1.64", "O2 | -1.39 -0.78 -0.73 | -0.10 -0.06 -0.10 | 0.04 0.00 | -1.63 -1.65", "O3 | -1.16 2.36 -0.73 | 0.01 -0.04 0.02 | 0.00 0.00 | -1.64 -1.64", "Al3 | -0.30 -2.05 0.09 | -0.03 0.03 -0.05 | 0.06 0.00 | 2.56 2.55", "Al4 | -0.47 -1.94 2.69 | 0.06 0.04 -0.08 | 0.06 0.00 | 2.56 2.55", "O4 | 0.40 -0.56 -3.02 | 0.00 -0.03 -0.04 | 0.00 0.00 | -1.68 -1.71", "O5 | -1.90 0.73 -3.00 | -0.03 0.02 -0.06 | 0.00 0.00 | -1.68 -1.71", "O6 | 0.36 2.07 -3.01 | 0.03 0.01 -0.05 | 0.00 0.00 | -1.69 -1.71", "Al5 | -2.73 -0.62 -2.09 | 0.03 0.05 -0.07 | 0.00 0.00 | 2.59 2.59", "O7 | -3.54 -1.92 -0.78 | -0.05 -0.02 -0.01 | 0.00 0.00 | -1.72 -1.72"]}, "curves_in_HSE06": {"columns": "x | Q in u½Å | the cell's energy in eV above its own minimum, of C_O–Zn_Al(-2) | of C_O–Zn_Al(-3). Brackets mark a point that the curve leaves out, as one charge's electrons are changing their state there or before it, and a dash one that wasn't obtained.", "points": ["-0.60 | -5.10 | 2.641 | 4.807", "-0.47 | -4.00 | 1.440 | 3.417", "-0.33 | -2.85 | 0.641 | 2.408", "-0.21 | -1.78 | 0.220 | 1.777", "0.00 | 0.00 | 0.000 | 1.173", "0.11 | 0.95 | 0.043 | 0.991", "0.22 | 1.89 | 0.148 | 0.855", "0.33 | 2.84 | 0.287 | 0.734", "0.44 | 3.79 | 0.440 | 0.610", "0.56 | 4.74 | 0.597 | 0.470", "0.67 | 5.69 | 0.757 | 0.319", "0.78 | 6.63 | 0.929 | 0.170", "0.89 | 7.58 | 1.129 | 0.051", "1.00 | 8.53 | 1.388 | 0.000", "1.19 | 10.18 | 2.110 | 0.238", "1.30 | 11.05 | 2.732 | 0.641", "1.41 | 12.04 | 3.755 | 1.449", "1.52 | 12.96 | 5.132 | 2.656"]}, "repeats": {"HSE06_in_80_sites_at_one_k_point": {"level_above_valence_band_eV": 5.61, "distance_u½Å": 8.68, "relaxation_energies_eV": [1.82, 1.56], "barriers_eV": {"electron": 0.34, "hole": "over 2.5"}, "sum_of_that_cell's_own_two_relaxation_energies_at_those_structures_eV": {"HSE06 in our DFT code": 2.327, "HSE06 in VASP 6.6.1, at 600 eV": 2.343, "the RPA on HSE06's orbitals, in our DFT code, for which one k-point is rough, above all in a narrow gap": 2.407}}, "HSE06_in_380_sites_at_one_k_point": {"level_above_valence_band_eV": 5.54, "distance_u½Å": 8.53, "relaxation_energies_eV": [1.78, 1.56], "barriers_eV": {"electron": 0.49, "hole": "over 2.5"}, "cross_sections_at_300_K_cm²": {"electron": 7.6e-22, "hole": "under 1e-24"}}, "electron's_barrier_in_HSE06_by_a_search_in_all_coordinates_eV": "0.20, by extrapolation"}, "host_crystal": {"primitive_cell_Å": ["-4.7596 0.0000 0.0000", "2.3798 -4.1219 0.0000", "-2.3798 1.3740 4.3321"], "supercell_matrix": [[-2, -3, -1], [0, 2, -1], [3, 0, -1]], "nearest_image_Å": 12.7, "means_over_directions_in_r²SCAN": {"optical_permittivity": 3.1, "static_permittivity": 10.1, "mean_longitudinal_optical_phonon_meV": 108}, "masses_of_one_band_and_valley_in_HSE06": {"electron": {"density_of_states": 0.38, "harmonic_mean": 0.38}, "hole": {"density_of_states": 2.1, "harmonic_mean": 0.9}}}, "notes_on_the_results": {"notes_with_values_in_HSE06_unless_they_name_another_method": ["In C_O–Zn_Al(-2) the parts have moved apart.", "In C_O–Zn_Al(-3), Zn has left its site.", "In the search for starts this pair at -2 and -3 lay above its separated parts at every Fermi level, so there it isn't bound, and would last only while they can't move.", "In HSE06, DD-r²SCAN, HISS and r²SCAN an atom moves by over 0.6 Å, so one straight vibration describes the change only roughly."]}, "run_times": ["HSE06 relaxation and search for lower electronic states in our DFT code, 3 runs (190 atoms): 25 to 29 s each on one H100.", "HSE06 in our DFT code: both charges' relaxations, the points of both curves, and the searches for lower electronic states, 3 runs (80 to 380 atoms): 124 to 554 s each on one H100.", "HSE06 relaxation of the perfect supercell, and band edges in the primitive cell, in our DFT code, 3 runs (80 to 380 atoms): 9 to 22 s each on one H200.", "HSE06 electron–phonon couplings with the band edges in our DFT code, 2 runs (190 to 380 atoms): 110 to 378 s each on one H100.", "DD-r²SCAN in our DFT code: both charges' relaxations, the points of both curves, and the searches for lower electronic states (190 atoms): 356 s on one H100.", "DD-r²SCAN relaxation of the perfect supercell, and band edges in the primitive cell, in our DFT code (190 atoms): 14 s on one H200.", "HISS in our DFT code: both charges' relaxations, the points of both curves, and the searches for lower electronic states (190 atoms): 257 s on one H100.", "HISS relaxation of the perfect supercell, and band edges in the primitive cell, in our DFT code (190 atoms): 28 s on one H200.", "r²SCAN in our DFT code: both charges' relaxations, the points of both curves, and the searches for lower electronic states (190 atoms): 963 s on 32 vCPUs (AMD EPYC 9755).", "r²SCAN relaxation of the perfect supercell, and band edges in the primitive cell, in our DFT code (190 atoms): 12 s on 32 vCPUs (AMD EPYC).", "HSE06 search for the two states' crossing in all coordinates, in our DFT code (190 atoms): 493 s on one H100.", "two points in the RPA on HSE06's orbitals in our DFT code, in the small cell, 2 runs (80 atoms): 75 to 124 s each on one H100."]}